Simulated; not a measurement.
{"formula": "SrCaO2", "space_group": "I4_1/amd", "property": "point defect", "of": {"defect": "interstitial O"}, "method": {"name": "r²SCAN supercell at one k-point, searched from several starting structures in PBEsol, corrected for its size, and set against HSE06's band edges", "program": "VASP 6.6.1, with our DFT code for the band edges and the permittivity, and pydefect 0.10.1 for the correction"}, "notes": ["Charges from +2 to −2 were calculated, in a supercell of 64 atoms whose images lie 10.0 Å apart. There, at one mean-value k-point, away from Γ, VASP relaxed 13 defect structures with PBEsol, and then, with r²SCAN, the best at each charge that the defect held. A relaxation stops, often at its first step in the second functional, once it is predicted to gain under 4 meV more in the first or 8 meV in the second, and that gain is counted. One that runs out of steps may have up to 50 meV left. The size correction (after Kumagai and Oba) uses a static permittivity of 16 to 22 by axis.", "The remaining notes are on the crystal's structure and ground state.", "The gap in r²SCAN is typically 20 to 30% too narrow, by our tests."], "caution": "The crystal's structure or ground state is in some doubt; see the notes after the results.", "values": {"host_band_gap_eV": 5.02, "stable_charges": null, "transition_levels": [{"charges": "0/-2", "above_valence_band_eV": 3.13, "below_conduction_band_eV": 1.89}], "formation_energy_with_fermi_level_at_valence_band_top_eV": {"0": 1.68, "-1": 4.94, "-2": 7.94}, "formation_energy_with_fermi_level_in_mid_gap_eV": 1.68, "growth_for_these_energies": {"favours_the_defect": "most", "chemical_potentials_from_elements_at_0_K_eV": {"O": -1.1}, "in_equilibrium_with": ["the phases into which the crystal would decompose, in its place", "O₂ gas at 1000 K and 1 bar"]}, "opposite_growth": {"chemical_potentials_from_elements_at_0_K_eV": {"O": -5.95}, "in_equilibrium_with": ["the phases into which the crystal would decompose, in its place", "elemental Sr", "solid SrO from the Materials Project"], "adds_to_formation_energy_eV": 4.85}, "capture_of_a_carrier": {"charge_before": -2, "captures": "hole", "zero_phonon_line_eV": 3.0, "relaxation_energy_eV": 1.36, "mean_phonon_energy_meV": 43, "huang_rhys_factor": 31.7, "classical_barrier_to_nonradiative_capture_eV": 0.5, "emission_peak_if_radiative_eV": 1.64, "emission_width_at_300_K_eV": 0.69}}, "structure": {"origin_choice": 2, "cell": {"a": 5, "c": 9.926}, "sites": [["Sr", "4a", 0, 0.75, 0.125], ["Ca", "4b", 0, 0.25, 0.375], ["O", "8e", 0, 0.25, 0.1351]], "relaxed_in": "r²SCAN", "starting_structure": "a calculated one from the Alexandria database"}, "ground_state": {"method": "r²SCAN", "program": "our DFT code", "energy_above_hull_meV_per_atom": 35, "magnetic_order": "none"}, "notes_on_the_results": {"notes": ["Aligned by the mean electrostatic potential, HSE06's valence-band top lies 0.73 eV below r²SCAN's, and its conduction-band bottom 0.35 eV above r²SCAN's, whose gap is 3.94 eV with the supercell's settings. Unless it is said below, a deep level stays put while those edges move, so its depth changes by that edge's shift.", "The level (0/−2) takes more than one electron at once (negative U), and there the charge −1 lies 0.13 eV higher. It isn't known whether the defect can turn positive.", "At a charge of −2, it has 2 Ca at 2.09 Å, 2 Sr at 2.24 Å and 2 O at 2.54 Å. At a charge of 0, it has 1 O at 1.47 Å.", "At a charge of +2 it or the atoms near it can rearrange, but the best such structure that was found seems to miss being stable by 0.54 eV (which isn't settled) where it comes nearest: it has 1 O at 1.44 Å.", "These energies put the crystal 35 meV per atom above its competing phases of other formulas, so it is taken as level with them, which narrows the chemical potentials' range or fixes them. From its element at 0 K, whatever else that would form, it costs 1.10 eV less.", "At a charge of −2 the defect can capture a hole from the valence-band top, which frees 3.00 eV. The atoms then move, by 4.1 amu^½ Å in mass-weighted distance, and give 1.36 eV to phonons, so the emission peaks at 1.64 eV. Of that relaxation, 0.49 eV is the correction for the cell's size, mostly for the ions' polarisation beyond it. The motion and its forces are only those within the cell. By the forces that set off that motion, the phonons' mean energy is 43 meV, and so the Huang–Rhys factor is 32. That makes the band 0.57 eV wide at half its height in the cold, and 0.69 eV at 300 K. The two states' parabolas cross 0.50 eV up, which is the classical barrier to capture without light. Any error in HSE06's gap passes into these energies. This capture is at the level (−1/−2), 3.00 eV above the valence-band top and 2.02 eV below the conduction-band bottom. That isn't among the levels above, since the state at a charge of −1 seems to miss being stable by 0.13 eV (which isn't settled) where it comes nearest. In that state, with one unpaired electron and 56% of the atoms' spin on one O, it has 2 Ca at 2.11 Å, 2 O at 2.25 to 2.28 Å and 2 Sr at 2.53 Å. Stiff modes rule the phonons' mean energy, so the Huang–Rhys factor is a lower bound. The hole is taken from its band's edge, though by this method it first traps itself in this crystal, by 0.45 eV, which would lower the zero-phonon line by as much. In our tests in GaN, this method's emission peaks were 0.15 to 0.9 eV too low.", "This method gives each carrier all of its band edge's move from r²SCAN to HSE06, or none of it, though a carrier may really take a part. Carriers in a wide orbital are given all of it, which raises the calculated state by 1.5 eV at a charge of +2 and 0.7 eV at +1, and may be too much. So the energy at a charge of +2 or +1 turns on that, and isn't settled. That leaves the list of stable charges unsettled.", "These numbers aren't settled, and are only for information. The charges that came out stable are 0 and −2. With the Fermi level at the valence-band top, the formation energy came out at 2.21 eV at a charge of +2 and 1.82 eV at +1.", "O₂ is taken as no richer than at 1000 K and 1 bar, and all else is at 0 K. With the Fermi level less than 1.05 eV below the conduction-band bottom its energy is below zero, so it would form until it had pushed the Fermi level back.", "Each charge's spin was chosen at a k-point that splits degenerate levels, and in PBEsol unless another came close there, so a higher one may be the true one. Only its likeliest places were calculated, so a lower one may have been missed. Only the nearest neighbours are listed, so longer bonds may be left out. HSE06 often makes so wide a gap too narrow, by a few tenths of an eV or, in the widest, by over 2 eV, so levels may lie further from one edge or both than is given, and one just inside the true gap may be missed. The edges' error also passes into the formation energies of charged states, and of those with a shallow or localised carrier.", "The remaining notes are on the crystal's structure and ground state.", "Another structure of this formula, one from Alexandria in space group R-3m, lies 6 meV per atom below the crystal."], "on_the_method": {"known_error": "This sort of defect wasn't checked systematically, but donors' levels deeper than 0.1 eV were 0.4 eV from measured ones on average, and anion vacancies' 0.6 eV; formation energies were 0.5 eV off for Schottky and Frenkel pairs, nearly all in halides, and a like calculation of neutral oxygen vacancies was 0.8 eV off."}}, "run_times": {"this_property": ["Our DFT code, r²SCAN single point (8 atoms, 75 k-points): 4 s on 4 vCPUs (AMD EPYC).", "Our DFT code, HSE06 single point with band energies (8 atoms, 75 k-points, bands at 1 k-point): 17 s on 16 vCPUs (AMD EPYC).", "Our DFT code, r²SCAN single point with band energies (8 atoms, 147 k-points, bands at 4 k-points): 5 s on 4 vCPUs (AMD EPYC).", "Our DFT code, r²SCAN DFPT Γ-point phonons, permittivity and Born charges with their ground state (8 atoms, 75 k-points, further k-points of its own for the field's response): 26 s on 4 vCPUs (AMD EPYC).", "pydefect, finite-size charge corrections, 15 runs: 2 s each on 4 vCPUs, summing to 30 s.", "Its runs, timed or not, include those on the perfect crystal, and any on an element, but not those behind its hull of competing phases."]}}